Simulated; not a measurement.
{"formula": "V6PtGa", "space_group": "Amm2", "property": "Bader charges", "method": {"name": "r²SCAN, with Bader's analysis of the density", "program": "our DFT code", "known_error": "In our tests on over 100 crystals, our DFT code's and VASP's mean charges of an element differed by 0.01 e in the median, and by about 0.3 e at most, in perchlorates, where our DFT code's match a calculation with all the electrons."}, "notes": ["Sites are numbered by element in the order of the structure's list, and are given only where an element's atoms differ by 0.05 e or more.", "A Bader charge is not an oxidation state: in a salt it's usually smaller, and in an alloy it also counts how the atoms share the space.", "Our own script averages the atoms' charges, and gives any maximum of the density on a bond between two like atoms of a non-metal or metalloid to those atoms.", "Electrons between the atoms, as in an electride, count as an atom's unless the density has a maximum there.", "The values leave out spin–orbit coupling.", "The remaining notes are on the crystal's structure and ground state.", "r²SCAN can give a metal moments that are too large, or that the real one lacks, and can choose the wrong order."], "caution": "The crystal's structure or ground state is in some doubt; see the notes after the results.", "structure": {"cell": {"a": 4.269, "b": 5.884, "c": 8.715}, "sites": [["V", "2a", 0, 0, 0], ["V", "2b", 0.5, 0, 0.2575], ["V", "4d", 0, 0.2484, 0.2457], ["V", "4e", 0.5, 0.2435, 0.0217], ["Pt", "2a", 0, 0, 0.4921], ["Ga", "2b", 0.5, 0, 0.7783]], "relaxed_in": "r²SCAN", "starting_structure": "a calculated one from the Alexandria database"}, "values": {"mean_charges_e": {"V": 0.52, "Pt": -2.13, "Ga": -0.96}, "charges_of_unlike_sites_e": {"V1": 0.37, "V2": 0.27, "V3": 0.63, "V4": 0.6}, "mean_basin_volumes_Å3": {"V": 11.7, "Pt": 22.4, "Ga": 16.8}}, "ground_state": {"method": "r²SCAN", "program": "our DFT code", "energy_above_hull_meV_per_atom": 99, "magnetic_order": "ferrimagnetic"}, "notes_on_the_results": {"notes": ["The remaining notes are on the crystal's structure and ground state.", "Another structure of this formula, one from OQMD in space group Pm-3, lies 90 meV per atom below the crystal."]}, "run_times": {"this_property": ["Our DFT code, r²SCAN single point with Bader charges (8 atoms, 768 k-points, spin-polarised): 2.8 min on 16 vCPUs (Intel Xeon)."]}}